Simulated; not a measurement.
{"formula": "Ba2FeSbS5", "space_group": "Pnma", "property": "effective masses", "method": {"name": "r²SCAN+rVV10 without spin–orbit coupling or phonons, as the bare bands' conductivity masses, averaged over each edge's carriers at 300 K", "program": "The DFT code and BoltzTraP2 26.3.1"}, "notes": ["A carrier's mass is the harmonic mean over directions.", "The distance to the next band is the least at one k-point, among the states within 0.1 eV of the edge.", "The masses are averaged over magnetic domains.", "The moments are held in their order, which a real crystal may have lost at 300 K. Another order, even of nearly the same energy, can halve or double a heavy mass.", "Values are capped at 50 mₑ. A heavier mass is only rough, and the interpolation's noise can make it far too light.", "The remaining notes are on the crystal's structure and ground state.", "Without a U, the gap in r²SCAN+rVV10 of a compound with moments on an open d shell can be several times too narrow.", "r²SCAN+rVV10 can choose the wrong magnetic order, or give one to a crystal that really has none."], "caution": "Some of these results are doubtful; see the notes after them.", "structure": {"cell": {"a": 12.098, "b": 8.846, "c": 8.905}, "sites": [["Ba", "8d", 0.1768, 0.0076, 0.1202], ["Fe", "4c", 0.4051, 0.25, 0.3282], ["Sb", "4c", 0.4781, 0.25, 0.9793], ["S", "4c", 0.0063, 0.25, 0.9665], ["S", "4c", 0.2256, 0.25, 0.3843], ["S", "4c", 0.2892, 0.25, 0.8815], ["S", "8d", 0.0544, 0.5489, 0.678]], "relaxed_in": "r²SCAN+rVV10", "starting_structure": "a measured one from the Crystallography Open Database"}, "values": {"electron_mass_mₑ": 30, "electron_masses_by_direction_mₑ": {"along c": 14, "along a": "over 50", "along b": "over 50"}, "electron_density_of_states_mass_mₑ": 8.9, "effective_density_of_conduction_states_at_300_K_per_cm3": 6.6e+20, "distance_to_the_next_conduction_band_of_its_spin_eV": 0.0, "hole_mass_mₑ": 9.8, "hole_masses_by_direction_mₑ": {"along a": 5.7, "along b": 9.7, "along c": 35}, "hole_density_of_states_mass_mₑ": 5.3, "effective_density_of_valence_states_at_300_K_per_cm3": 3.1e+20, "distance_to_the_next_valence_band_of_its_spin_eV": 0.03}, "ground_state": {"method": "r²SCAN+rVV10", "program": "dft", "energy_above_hull_meV_per_atom": 0, "magnetic_order": "antiferromagnetic"}, "notes_on_the_results": {"notes": ["Electrons: 13.9 mₑ along c, 70 along a and 70 along b, with a harmonic mean of 29.9. Their density-of-states mass, with all bands and valleys, is 8.87 mₑ. At the edge's own wavevector, the next band of its spin lies 0.05 eV higher. Among the states within 0.1 eV of the edge, that vertical distance falls to zero.", "HSE06 puts a band edge in another valley, so the masses may differ from these.", "The gap of these bands, 1.33 eV, is well under HSE06's, 2.26, but HSE06 can overstate the gaps of such compounds, so either may be the nearer.", "The magnetic cell is twice as large as the crystal's primitive cell. That folds the bands, so the next band can be the same one, brought from another wavevector."], "on_the_method": {"known_error": "We have no test on magnets or on bands as narrow as its electrons' and holes', whose masses depend strongly on the functional, and whose real carriers often hop as small polarons."}}, "run_times": {"this_property": ["r²SCAN+rVV10 single point with band energies, 9 runs (72 atoms, 24 k-points, spin-polarised): from 17 min (bands at 18 k-points) to 42 min (bands at 108 k-points) on 16 vCPUs, summing to 4.3 h.", "BoltzTraP2, band interpolation and Boltzmann transport (72 atoms, 60 bands, 209 irreducible k-points): 11 s on 4 vCPUs (AMD EPYC).", "Together these used 69 vCPU-hours."]}}